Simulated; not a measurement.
{"series": "On the (110) face of a rutile difluoride, a metal atom takes 2 Br in exchange for the surface's halide", "what_changes": "the compound", "about": "These values are gathered from the members' own records, and the series may have further members that aren't given here. A pair of members is compared in the methods that have both. The methods disagree on it if two put it in opposite orders, each by more than any stated margin, and it's otherwise too close to tell if one is within that margin. Signs are counted likewise. A percentage is null where the mean size is within the margin. Agreement between methods doesn't show that they're right.", "quantities": [{"quantity": "the energy for the atom to leave with its ligands, in eV", "methods_and_checks": ["A model of a step in thermal atomic layer etching. Materials and reagents are varied systematically, so this pair needn't be a known or workable etch. Each value is the energy of its equation's right side less the left, so a large positive one is a very unfavourable step. What isn't in square brackets is a gas. Each gas is the one written molecule, though some would condense or form dimers, as those of Al and Ga do strongly. Plane-wave PAW DFT, with no zero-point terms. Learned potentials proposed the structures, r²SCAN+rVV10 converged them, and any other method is a single point on those. RPBE has no dispersion term, so can put a state that dispersion binds, as it does a large adsorbed molecule, far too high. This sort missed our check against the temperatures at which chlorosilanes and TiCl₄ begin to etch fluoride powders, which tests only an order. Over 17 cases, the energy of an atom's whole removal from one flat face in r²SCAN+rVV10 put 28 of 38 like pairs (74%) in the measured order, where the mark was 75% and chance gives 50%. Those cases rest on seven slabs, and no other ligand or sort of surface was tested. With two or more ligands on the atom, one search alone can miss a far lower form. "], "members": [{"member": "MgF₂", "note": "[Mg with 2 Br] → [vacancy] + MgBr₂. By a learned potential, the surface with 2 Br on its Mg atom and 2 F fewer is metastable by about 0.6 eV. In r²SCAN+rVV10 the vacancy can heal by 1.0 eV.", "r²SCAN+rVV10": 4.32, "HSE06-D3(BJ)": 4.29, "rev-vdW-DF2": 3.53, "RPBE": 1.95, "ωB97M-V": 4.17}, {"member": "NiF₂", "note": "[Ni with 2 Br] → [vacancy] + NiBr₂. In r²SCAN+rVV10 the vacancy can heal by 0.9 eV. HSE06-D3(BJ) and rev-vdW-DF2 are less sure here.", "r²SCAN+rVV10": 4.57, "HSE06-D3(BJ)": 4.15, "rev-vdW-DF2": 3.35, "RPBE": 1.37, "ωB97M-V": 4.58}, {"member": "ZnF₂", "note": "[Zn with 2 Br] → [vacancy] + ZnBr₂. In r²SCAN+rVV10 the vacancy can heal by 0.7 eV.", "r²SCAN+rVV10": 3.15, "HSE06-D3(BJ)": 2.75, "rev-vdW-DF2": 2.31, "RPBE": 0.43, "ωB97M-V": 2.93}], "agreement": {"margin": 0.03, "all methods but RPBE": {"on_each_member's_sign": {"agree": 3, "disagree": 0}, "on_each_pair's_order": {"agree": 2, "disagree": 1}}, "all methods": {"on_each_member's_sign": {"agree": 3, "disagree": 0}, "on_each_pair's_order": {"agree": 2, "disagree": 1}}, "HSE06-D3(BJ) against r²SCAN+rVV10": {"on_each_member's_sign": {"agree": 3, "disagree": 0}, "on_each_pair's_order": {"agree": 2, "disagree": 1}, "mean_difference": -0.283, "mean_absolute_difference_as_percent_of_the_mean_size": 7.1, "mean_absolute_difference_in_changes_between_members_as_percent_of_their_mean_size": 27.5}, "rev-vdW-DF2 against r²SCAN+rVV10": {"on_each_member's_sign": {"agree": 3, "disagree": 0}, "on_each_pair's_order": {"agree": 2, "disagree": 1}, "mean_difference": -0.95, "mean_absolute_difference_as_percent_of_the_mean_size": 23.7, "mean_absolute_difference_in_changes_between_members_as_percent_of_their_mean_size": 30.3}, "ωB97M-V against r²SCAN+rVV10": {"on_each_member's_sign": {"agree": 3, "disagree": 0}, "on_each_pair's_order": {"agree": 3, "disagree": 0}, "mean_difference": -0.12, "mean_absolute_difference_as_percent_of_the_mean_size": 3.2, "mean_absolute_difference_in_changes_between_members_as_percent_of_their_mean_size": 16.2}, "RPBE against r²SCAN+rVV10": {"on_each_member's_sign": {"agree": 3, "disagree": 0}, "on_each_pair's_order": {"agree": 2, "disagree": 1}, "mean_difference": -2.76, "mean_absolute_difference_as_percent_of_the_mean_size": 68.9, "mean_absolute_difference_in_changes_between_members_as_percent_of_their_mean_size": 58.5}}}, {"quantity": "the energy of the whole removal from this site, in eV", "methods_and_checks": ["A model of a step in thermal atomic layer etching. Materials and reagents are varied systematically, so this pair needn't be a known or workable etch. Each value is the energy of its equation's right side less the left, so a large positive one is a very unfavourable step. What isn't in square brackets is a gas. Each gas is the one written molecule, though some would condense or form dimers, as those of Al and Ga do strongly. Plane-wave PAW DFT, with no zero-point terms. Learned potentials proposed the structures, r²SCAN+rVV10 converged them, and any other method is a single point on those. RPBE has no dispersion term, so can put a state that dispersion binds, as it does a large adsorbed molecule, far too high. This sort missed our check against the temperatures at which chlorosilanes and TiCl₄ begin to etch fluoride powders, which tests only an order. Over 17 cases, the energy of an atom's whole removal from one flat face in r²SCAN+rVV10 put 28 of 38 like pairs (74%) in the measured order, where the mark was 75% and chance gives 50%. Those cases rest on seven slabs, and no other ligand or sort of surface was tested. With two or more ligands on the atom, one search alone can miss a far lower form. "], "members": [{"member": "MgF₂", "note": "[surface] + 2 HBr → [vacancy] + MgBr₂ + 2 HF. In r²SCAN+rVV10 the vacancy can heal by 1.0 eV.", "r²SCAN+rVV10": 5.6, "HSE06-D3(BJ)": 5.2, "rev-vdW-DF2": 4.99, "RPBE": 3.85, "ωB97M-V": 5.35}, {"member": "NiF₂", "note": "[surface] + 2 HBr → [vacancy] + NiBr₂ + 2 HF. In r²SCAN+rVV10 the vacancy can heal by 0.9 eV. HSE06-D3(BJ) and rev-vdW-DF2 are less sure here.", "r²SCAN+rVV10": 4.04, "HSE06-D3(BJ)": 3.53, "rev-vdW-DF2": 2.52, "RPBE": 1.19, "ωB97M-V": 4.12}, {"member": "ZnF₂", "note": "[surface] + 2 HBr → [vacancy] + ZnBr₂ + 2 HF. In r²SCAN+rVV10 the vacancy can heal by 0.7 eV.", "r²SCAN+rVV10": 2.38, "HSE06-D3(BJ)": 1.76, "rev-vdW-DF2": 1.56, "RPBE": 0.27, "ωB97M-V": 2.15}], "agreement": {"margin": 0.03, "all methods but RPBE": {"on_each_member's_sign": {"agree": 3, "disagree": 0}, "on_each_pair's_order": {"agree": 3, "disagree": 0}}, "all methods": {"on_each_member's_sign": {"agree": 3, "disagree": 0}, "on_each_pair's_order": {"agree": 3, "disagree": 0}}, "HSE06-D3(BJ) against r²SCAN+rVV10": {"on_each_member's_sign": {"agree": 3, "disagree": 0}, "on_each_pair's_order": {"agree": 3, "disagree": 0}, "mean_difference": -0.51, "mean_absolute_difference_as_percent_of_the_mean_size": 12.7, "mean_absolute_difference_in_changes_between_members_as_percent_of_their_mean_size": 6.8}, "rev-vdW-DF2 against r²SCAN+rVV10": {"on_each_member's_sign": {"agree": 3, "disagree": 0}, "on_each_pair's_order": {"agree": 3, "disagree": 0}, "mean_difference": -0.983, "mean_absolute_difference_as_percent_of_the_mean_size": 24.5, "mean_absolute_difference_in_changes_between_members_as_percent_of_their_mean_size": 28.3}, "ωB97M-V against r²SCAN+rVV10": {"on_each_member's_sign": {"agree": 3, "disagree": 0}, "on_each_pair's_order": {"agree": 3, "disagree": 0}, "mean_difference": -0.133, "mean_absolute_difference_as_percent_of_the_mean_size": 4.7, "mean_absolute_difference_in_changes_between_members_as_percent_of_their_mean_size": 10.2}, "RPBE against r²SCAN+rVV10": {"on_each_member's_sign": {"agree": 3, "disagree": 0}, "on_each_pair's_order": {"agree": 3, "disagree": 0}, "mean_difference": -2.24, "mean_absolute_difference_as_percent_of_the_mean_size": 55.8, "mean_absolute_difference_in_changes_between_members_as_percent_of_their_mean_size": 34.2}}}, {"quantity": "the energy of the whole removal from the bulk crystal, in eV", "methods_and_checks": ["A model of a step in thermal atomic layer etching. Materials and reagents are varied systematically, so this pair needn't be a known or workable etch. Each value is the energy of its equation's right side less the left, so a large positive one is a very unfavourable step. What isn't in square brackets is a gas. Each gas is the one written molecule, though some would condense or form dimers, as those of Al and Ga do strongly. Plane-wave PAW DFT, with no zero-point terms. Learned potentials proposed the structures, r²SCAN+rVV10 converged them, and any other method is a single point on those. RPBE has no dispersion term, so can put a state that dispersion binds, as it does a large adsorbed molecule, far too high. This sort missed our check against the temperatures at which chlorosilanes and TiCl₄ begin to etch fluoride powders, which tests only an order. Over 17 cases, the energy of an atom's whole removal from one flat face in r²SCAN+rVV10 put 28 of 38 like pairs (74%) in the measured order, where the mark was 75% and chance gives 50%. Those cases rest on seven slabs, and no other ligand or sort of surface was tested. With two or more ligands on the atom, one search alone can miss a far lower form. "], "members": [{"member": "MgF₂", "note": "[Mg's share of the crystal] + 2 HBr → MgBr₂ + 2 HF.", "r²SCAN+rVV10": 3.77, "HSE06-D3(BJ)": 3.49, "rev-vdW-DF2": 3.39, "RPBE": 2.52, "ωB97M-V": 3.58}, {"member": "NiF₂", "note": "[Ni's share of the crystal] + 2 HBr → NiBr₂ + 2 HF.", "r²SCAN+rVV10": 2.08, "HSE06-D3(BJ)": 1.72, "rev-vdW-DF2": 1.0, "RPBE": 0.1, "ωB97M-V": 2.12}, {"member": "ZnF₂", "note": "[Zn's share of the crystal] + 2 HBr → ZnBr₂ + 2 HF.", "r²SCAN+rVV10": 1.2, "HSE06-D3(BJ)": 0.75, "rev-vdW-DF2": 0.64, "RPBE": -0.28, "ωB97M-V": 1.02}], "agreement": {"margin": 0.03, "all methods but RPBE": {"on_each_member's_sign": {"agree": 3, "disagree": 0}, "on_each_pair's_order": {"agree": 3, "disagree": 0}}, "all methods": {"on_each_member's_sign": {"agree": 2, "disagree": 1}, "on_each_pair's_order": {"agree": 3, "disagree": 0}}, "HSE06-D3(BJ) against r²SCAN+rVV10": {"on_each_member's_sign": {"agree": 3, "disagree": 0}, "on_each_pair's_order": {"agree": 3, "disagree": 0}, "mean_difference": -0.363, "mean_absolute_difference_as_percent_of_the_mean_size": 15.5, "mean_absolute_difference_in_changes_between_members_as_percent_of_their_mean_size": 6.6}, "rev-vdW-DF2 against r²SCAN+rVV10": {"on_each_member's_sign": {"agree": 3, "disagree": 0}, "on_each_pair's_order": {"agree": 3, "disagree": 0}, "mean_difference": -0.673, "mean_absolute_difference_as_percent_of_the_mean_size": 28.7, "mean_absolute_difference_in_changes_between_members_as_percent_of_their_mean_size": 27.2}, "ωB97M-V against r²SCAN+rVV10": {"on_each_member's_sign": {"agree": 3, "disagree": 0}, "on_each_pair's_order": {"agree": 3, "disagree": 0}, "mean_difference": -0.11, "mean_absolute_difference_as_percent_of_the_mean_size": 5.8, "mean_absolute_difference_in_changes_between_members_as_percent_of_their_mean_size": 8.9}, "RPBE against r²SCAN+rVV10": {"on_each_member's_sign": {"agree": 2, "disagree": 1}, "on_each_pair's_order": {"agree": 3, "disagree": 0}, "mean_difference": -1.57, "mean_absolute_difference_as_percent_of_the_mean_size": 66.8, "mean_absolute_difference_in_changes_between_members_as_percent_of_their_mean_size": 28.4}}}, {"quantity": "the energy of the whole removal from this site by that reagent, in eV", "methods_and_checks": ["A model of a step in thermal atomic layer etching. Materials and reagents are varied systematically, so this pair needn't be a known or workable etch. Each value is the energy of its equation's right side less the left, so a large positive one is a very unfavourable step. What isn't in square brackets is a gas. Each gas is the one written molecule, though some would condense or form dimers, as those of Al and Ga do strongly. Plane-wave PAW DFT, with no zero-point terms. Learned potentials proposed the structures, r²SCAN+rVV10 converged them, and any other method is a single point on those. RPBE has no dispersion term, so can put a state that dispersion binds, as it does a large adsorbed molecule, far too high. This sort missed our check against the temperatures at which chlorosilanes and TiCl₄ begin to etch fluoride powders, which tests only an order. Over 17 cases, the energy of an atom's whole removal from one flat face in r²SCAN+rVV10 put 28 of 38 like pairs (74%) in the measured order, where the mark was 75% and chance gives 50%. Those cases rest on seven slabs, and no other ligand or sort of surface was tested. With two or more ligands on the atom, one search alone can miss a far lower form. "], "members": [{"member": "MgF₂", "note": "[surface] + 2 SiBr₄ → [vacancy] + MgBr₂ + 2 SiFBr₃. In r²SCAN+rVV10 the vacancy can heal by 1.0 eV.", "r²SCAN+rVV10": 4.51, "HSE06-D3(BJ)": 4.4, "rev-vdW-DF2": 4.03, "RPBE": 2.94, "ωB97M-V": 4.28}, {"member": "ZnF₂", "note": "[surface] + 2 SiBr₄ → [vacancy] + ZnBr₂ + 2 SiFBr₃. In r²SCAN+rVV10 the vacancy can heal by 0.7 eV.", "r²SCAN+rVV10": 1.28, "HSE06-D3(BJ)": 0.95, "rev-vdW-DF2": 0.6, "RPBE": -0.64, "ωB97M-V": 1.08}], "agreement": {"margin": 0.03, "all methods but RPBE": {"on_each_member's_sign": {"agree": 2, "disagree": 0}, "on_each_pair's_order": {"agree": 1, "disagree": 0}}, "all methods": {"on_each_member's_sign": {"agree": 1, "disagree": 1}, "on_each_pair's_order": {"agree": 1, "disagree": 0}}, "HSE06-D3(BJ) against r²SCAN+rVV10": {"on_each_member's_sign": {"agree": 2, "disagree": 0}, "on_each_pair's_order": {"agree": 1, "disagree": 0}, "mean_difference": -0.22, "mean_absolute_difference_as_percent_of_the_mean_size": 7.6, "mean_absolute_difference_in_changes_between_members_as_percent_of_their_mean_size": 6.8}, "rev-vdW-DF2 against r²SCAN+rVV10": {"on_each_member's_sign": {"agree": 2, "disagree": 0}, "on_each_pair's_order": {"agree": 1, "disagree": 0}, "mean_difference": -0.58, "mean_absolute_difference_as_percent_of_the_mean_size": 20.0, "mean_absolute_difference_in_changes_between_members_as_percent_of_their_mean_size": 6.2}, "ωB97M-V against r²SCAN+rVV10": {"on_each_member's_sign": {"agree": 2, "disagree": 0}, "on_each_pair's_order": {"agree": 1, "disagree": 0}, "mean_difference": -0.215, "mean_absolute_difference_as_percent_of_the_mean_size": 7.4, "mean_absolute_difference_in_changes_between_members_as_percent_of_their_mean_size": 0.9}, "RPBE against r²SCAN+rVV10": {"on_each_member's_sign": {"agree": 1, "disagree": 1}, "on_each_pair's_order": {"agree": 1, "disagree": 0}, "mean_difference": -1.74, "mean_absolute_difference_as_percent_of_the_mean_size": 60.3, "mean_absolute_difference_in_changes_between_members_as_percent_of_their_mean_size": 10.8}}}]}